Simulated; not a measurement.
{"step": "Mo(C6H6)(CO)3* → Mo(C6H6)(CO)2* + CO*", "abbreviations": {"C6H6": "benzene, C6H6"}, "face": "Mo(110)", "about": "Part of a network of reactions for the thermal atomic layer deposition of Mo on itself. The slab was cut from the crystal at rev-vdW-DF2's lattice (a = 3.149 Å), and is 6.7 Å thick, with its lowest 50% of atoms held. In rev-vdW-DF2's tests of this slab with Cl, CO and an adatom, a finer k-mesh than the energies' moved an energy of adsorption by up to 0.03 eV (1.5%), a wider cell (where the site was the same) by 0.02 eV (0.8%), and more held layers by 0.02 eV (0.9%), where the percentages are of those energies' mean size. ", "method": "Plane-wave PAW DFT in our DFT code. rev-vdW-DF2 made the structures and vibrations, from starts that learned potentials proposed, and r²SCAN+rVV10, optB88-vdW and RPBE are single points on those structures. optB88-vdW is close kin to rev-vdW-DF2, so their agreement shows little, and RPBE has no dispersion, so it binds large fragments too weakly. A star marks what is adsorbed. Each fragment is alone in its cell on a clean face, where a film that grows is crowded and rough. Energies are electronic, with no zero-point energy unless they say so. The slab is Mo100, with its lowest 50 atoms held, in a cell of 1.75 nm² by 25 Å, with a dipole correction. Its k-mesh is 2×2 shifted for structures and 3×3 for energies, which are extrapolated from a Gaussian smearing of 0.2 eV. Each energy had a search for lower electronic states. rev-vdW-DF2's also tested for a magnet, and the other methods have spin only where it found one. Wavenumbers are with the slab held still, so by the reduced mass the stretch of a bond to one of its atoms is too low, by up to about half where that atom is much the lighter. Reactants and products are each at their lowest found, and apart, from runs that aren't among those timed here. For a metal complex that any cycle doses, a whole silane, H2, O2, O3 and N2O, that is only among the forms in which it lands from the gas. Free molecules and solids were relaxed in rev-vdW-DF2 too, in cells and meshes of their own, and each method has one cutoff for them and the slab. Atoms count as bonded within 1.22 times the sum of their covalent radii plus 0.1 Å, and hollows of different stacking aren't told apart.", "search": "The learned potential PET-MAD began 18 scans and 40 guesses with the bonds half made, and refined the lowest, which it also tried at 24 other places. Another learned potential climbed from 32 copies of the lowest tops. DFT tried 3 of the lowest paths, and a lower one may exist. Moves between sites and conformers are taken to be faster than the step. One calculator jumped between all these structures, which is the likely cause of any warning on its trajectory's energy.", "known_errors": ["Against 15 barriers of small molecules on Ru, Rh, Ir and NiAl, derived from measurements (three are those of functionals that match molecular beams, one of them RPBE), the mean absolute error was 0.41 eV (46% of the mean size) in rev-vdW-DF2, 0.50 (55%) in r²SCAN+rVV10, 0.35 (39%) in optB88-vdW and 0.16 (18%) in RPBE. On average rev-vdW-DF2 put the 7 from the gas 0.56 eV (77%) too low, the 5 splittings on the surface 0.29 eV (31%) too low and the 3 recombinations 0.28 eV (22%) too high. In rev-vdW-DF2, 29 differences between them of over 0.2 eV (0.87 on average) were 58% off, and 86% had the right sign. So rev-vdW-DF2 missed our pass mark (0.2 eV and 25%, with differences under 50% off and 85% right in sign). RPBE met it. Trends between faces are barely tested. No measured case had a halogen, a precursor or a large ligand, or was on Mo or a silicide.", "In all 26 whole reactions that were checked against tabulated enthalpies (of metal halides, carbonyls and RuO₄), all four methods put the way from the gaseous precursor to the film too far uphill, by a mean 1.6 to 1.9 eV a molecule (47% to 57% of the mean size). Their spread doesn't show this error, and how it's shared among the steps is unknown.", "A random 162 steps were searched again on PET-MAD alone, about three times as hard and from another seed. In rev-vdW-DF2 its top was over 0.1 eV lower (about 14% of a typical barrier) in 24, and that much higher in 11. Only 10 of the lower ones were converged saddles that lead to the products, and those were at most 0.5 eV lower.", "As a test of the program alone, VASP made r²SCAN+rVV10 single points on the same structures for 1099 steps of smaller fragments without spin. Its barriers differed from our DFT code's by a mean 0.004 eV (0.6% of their mean size), and by at most 0.03."], "outcome": "The top is a saddle that was converged on DFT's forces, with a negative curvature along its mode. DFT relaxations from its two sides gave the structures before and after it. Those could stop at 0.05 eV/Å, so either may be a shelf and no true minimum.", "top_above_the_reactants_eV": {"rev-vdW-DF2": 0.48, "r²SCAN+rVV10": 0.48, "optB88-vdW": 0.49, "RPBE": 0.55, "range": "0.07 eV, 14% of their mean size (0.01 eV without RPBE)"}, "top_above_the_free_molecule_eV": {"rev-vdW-DF2": -4.84, "r²SCAN+rVV10": -5.37, "optB88-vdW": -4.57, "RPBE": -2.12, "range": "3.25 eV, 77% of their mean size (0.80 eV without RPBE)", "signs": "agree"}, "reaction_energy_eV": {"rev-vdW-DF2": -0.23, "r²SCAN+rVV10": -0.34, "optB88-vdW": -0.26, "RPBE": -0.39, "range": "0.16 eV, 52% of their mean size (0.11 eV without RPBE)", "signs": "agree"}, "rates": {"about": "By transition-state theory, at kT/h over the highest in free energy of the top and the two sides, with no tunnelling, diffusion or count of equivalent paths. Where two fragments meet, a constant is per site, and is to be multiplied by both coverages. The adsorbate's atoms vibrate harmonically on a rigid slab, with imaginary modes and those under 50 cm⁻¹ raised to that, which understates the entropy of what is loosely bound.", "°C": [200, 300, 400], "forward": {"rev-vdW-DF2_zero_point_change_to_the_top_eV": -0.05, "rev-vdW-DF2_prefactor_over_the_top_at_300_°C_per_s": "1.1e+13", "log10_rate_constant_per_s": {"rev-vdW-DF2": [8.3, 9.2, 9.8], "r²SCAN+rVV10": [8.3, 9.2, 9.8], "optB88-vdW": [8.3, 9.1, 9.8], "RPBE": [7.7, 8.7, 9.3], "range": [0.6, 0.5, 0.5], "range_without_RPBE": [0.0, 0.1, 0.0]}}, "backward": {"rev-vdW-DF2_zero_point_change_to_the_top_eV": 0.0, "rev-vdW-DF2_prefactor_over_the_top_at_300_°C_per_s": "1.1e+12", "log10_rate_constant_per_s": {"rev-vdW-DF2": [4.4, 5.7, 6.7], "r²SCAN+rVV10": [3.3, 4.8, 5.9], "optB88-vdW": [4.1, 5.4, 6.4], "RPBE": [2.1, 3.8, 5.0], "range": [2.3, 1.9, 1.7], "range_without_RPBE": [1.1, 0.9, 0.8]}}, "from_the_gas": {"about": "Of an ideal gas that is trapped at every collision, and then either leaves or takes this step, on 15 sites a nm².", "collisions_per_site_and_s_at_10_Pa": [5000.0, 4600.0, 4200.0], "log10_chance_per_collision": {"rev-vdW-DF2": [0.0, 0.0, 0.0], "r²SCAN+rVV10": [0.0, 0.0, 0.0], "optB88-vdW": [0.0, 0.0, 0.0], "RPBE": [0.0, 0.0, 0.0], "range": [0.0, 0.0, 0.0], "range_without_RPBE": [0.0, 0.0, 0.0]}}}, "in_rev-vdW-DF2": {"apart": {"Mo(C6H6)(CO)3*": "Mo to 3 Mo; C to 3 Mo (×3); O to 2 Mo (×2); O to 1 Mo", "Mo(C6H6)(CO)2*": "Mo to 4 Mo; C to 3 Mo (×2); O to 2 Mo (×2)", "CO*": "C to 2 Mo; O to 1 Mo"}, "along_the_path": {"before": {"eV_against_the_top_on_the_structures_mesh": -0.06, "parting_Mo1–C16_Å": 2.3, "bonded": "Mo to 4 Mo; C to 3 Mo (×3); O to 1 Mo; O to 2 Mo; O to 3 Mo"}, "top": {"eV_against_the_top_on_the_structures_mesh": 0.0, "parting_Mo1–C16_Å": 2.65, "bonded": "Mo to 4 Mo; C to 3 Mo (×3); O to 1 Mo; O to 2 Mo (×2)"}, "after": {"eV_against_the_top_on_the_structures_mesh": -0.28, "parting_Mo1–C16_Å": 3.47, "bonded": "Mo to 4 Mo; C to 3 Mo (×2); O to 1 Mo; C to 4 Mo; O to 2 Mo (×2)"}}, "at_the_top": {"bonds_to_the_slab_Å": {"Mo1–Mo(s)": [2.71, 2.86, 2.93, 3.25], "C14–Mo(s)": [2.19, 2.25, 2.26], "O15–Mo(s)": [2.11], "C16–Mo(s)": [2.01, 2.2, 2.27], "O17–Mo(s)": [2.17, 2.32], "C18–Mo(s)": [2.12, 2.12, 2.3], "O19–Mo(s)": [2.15, 2.38]}, "own_bonds_Å": {"Mo1–C2": 2.36, "Mo1–C4": 2.31, "C2–C4": 1.41, "Mo1–C6": 2.31, "C4–C6": 1.43, "Mo1–C8": 2.35, "C6–C8": 1.42, "Mo1–C10": 2.38, "C8–C10": 1.42, "Mo1–C12": 2.36, "C2–C12": 1.42, "C10–C12": 1.42, "Mo1–C14": 2.12, "C14–O15": 1.31, "Mo1–C16": 2.65, "C16–O17": 1.35, "Mo1–C18": 2.18, "C18–O19": 1.38}, "bader_charge_e": -2.89, "bader_charges_e": {"Mo1": 1.04, "C2": -0.09, "C4": -0.09, "C6": -0.1, "C8": -0.07, "C10": -0.1, "C12": -0.1, "C14": -0.1, "O15": -1.08, "C16": -0.23, "O17": -1.08, "C18": -0.32, "O19": -1.06}, "work_function_eV": {"clean": 4.84, "with_it": 4.15}, "d_band_centre_of_the_bonded_atoms_when_clean_eV": -0.2, "largest_move_of_a_slab_atom_Å": 0.22, "wavenumbers_cm-1": "53i 44 62 76 136 141 149 156 171 240 264 293 312 315 320 323 339 354 391 395 409 457 469 490 528 559 586 589 618 762 837 860 898 937 953 962 969 992 994 998 1043 1123 1134 1141 1190 1318 1357 1424 1425 1465 1480 3099 3102 3106 3112 3113 3120", "structure_Å": "Mo1 0.00 0.00 2.22; C2 -1.45 -0.10 4.07; H3 -2.47 -0.48 4.04; C4 -0.38 -0.99 4.27; H5 -0.57 -2.06 4.39; C6 0.97 -0.52 4.25; H7 1.80 -1.21 4.38; C8 1.21 0.87 4.04; H9 2.23 1.23 3.99; C10 0.13 1.76 3.81; H11 0.33 2.81 3.58; C12 -1.20 1.27 3.80; H13 -2.03 1.95 3.58; C14 0.22 -2.01 1.57; O15 0.12 -3.18 2.14; C16 -2.47 0.18 1.25; O17 -3.70 0.10 1.79; C18 1.97 0.44 1.37; O19 3.26 0.18 1.74; Mo(s) -1.79 1.65 0.05; Mo(s) -1.17 -1.11 0.04; Mo(s) 0.85 1.63 0.02; Mo(s) 1.60 -1.20 0.07; Mo(s) -0.11 -3.68 0.11; Mo(s) -3.80 -1.22 0.07; Mo(s) -4.64 1.42 0.13; Mo(s) 3.53 1.51 0.07; Mo(s) 4.44 -1.09 0.10"}}, "notes": ["Whatever has over nine atoms other than H is in a wider cell than the rest. Each energy is taken against its own cell's clean slab."], "doubts": ["Some of these results are doubtful; see the notes after them."], "notes_on_the_results": {"doubts": ["On PET-MAD the molecule broke as it landed in 14 of 112 tries, so it probably also has a faster way to split than this one."]}, "run_times": ["a search for a fragment's poses with the learned potential PET-MAD (119 atoms): 2,247 s on 16 vCPUs (AMD EPYC).", "a search for a step's saddles with the learned potential PET-MAD (119 atoms): 1,753 s on 16 vCPUs (AMD EPYC).", "rev-vdW-DF2 search for a saddle and its ends in our DFT code, with the learned potential PET-MAD choosing the steps, 2 runs (119 atoms): 1,984 to 2,578 s each on 16 vCPUs (AMD EPYC).", "rev-vdW-DF2 relaxation of a slab in our DFT code (100 atoms): 112 s on 16 vCPUs (AMD EPYC).", "rev-vdW-DF2 single point on a slab in our DFT code, with a search for lower electronic states, 3 runs (100 to 119 atoms): 64 to 933 s each on 16 vCPUs (AMD EPYC).", "r²SCAN+rVV10 single point on a slab in our DFT code, with a search for lower electronic states, 2 runs (100 to 119 atoms): 253 to 406 s each on 16 vCPUs (AMD EPYC).", "optB88-vdW single point on a slab in our DFT code, with a search for lower electronic states, 2 runs (100 to 119 atoms): 78 to 210 s each on 16 vCPUs (AMD EPYC).", "RPBE single point on a slab in our DFT code, with a search for lower electronic states, 2 runs (100 to 119 atoms): 63 to 216 s each on 16 vCPUs (AMD EPYC).", "searches for saddles and their ends with a learned potential, and not DFT (119 atoms): 34 s on one shared H100.", "rev-vdW-DF2 force constants of an adsorbate by finite differences in our DFT code, 4 runs (119 atoms): 1,208 to 2,251 s each on 16 vCPUs (AMD EPYC)."]}